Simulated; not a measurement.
{"material": "amorphous Sb₁₆As₁₄Se₇₀", "nominal_atomic_percent": {"As": 14.0, "Sb": 16.0, "Se": 70.0}, "how_its_cells_were_made": "A learned potential (a NEP) cooled 6 melts of about 100 atoms (starting temperature 1200 K) at 0.7 K/ps, under 0.3 GPa, and another, PET-MAD, annealed them. VASP, in r²SCAN+rVV10 without spin, then relaxed each glass's atoms and volume at 0 K. The melts were cooled under a load, which was chosen to bring six trial glasses near their measured densities. So fast a quench leaves more disorder than a real glass has, and the composition may really crystallise or unmix.", "cell": "Number 1 of 6. One cell's values scatter about the glass's.", "atoms_in_the_cell": {"As": 14, "Sb": 16, "Se": 70}, "structure": {"method": "A learned potential's quench, last relaxed in r²SCAN+rVV10 by our DFT code.", "cubic_cell_side_angstrom": 14.446, "positions_angstrom": {"As": [[7.09, 3.9, 0.63], [13.8, 0.16, 1.88], [1.66, 0.16, 13.42], [2.72, 9.11, 10.61], [2.53, 10.0, 13.93], [1.1, 4.7, 4.8], [2.67, 2.57, 9.56], [4.57, 13.93, 9.61], [13.67, 0.01, 9.23], [10.92, 9.76, 5.63], [4.55, 4.41, 11.55], [8.59, 6.46, 6.45], [12.97, 2.75, 6.52], [5.76, 10.98, 11.42]], "Sb": [[9.1, 1.06, 0.15], [8.86, 12.03, 12.89], [13.61, 10.69, 9.51], [6.37, 8.33, 3.61], [2.91, 13.51, 2.8], [13.93, 7.75, 0.02], [6.51, 13.64, 6.62], [10.12, 0.14, 5.19], [6.75, 8.58, 14.38], [3.67, 2.93, 6.22], [9.12, 0.39, 10.47], [8.0, 7.3, 11.03], [2.57, 9.97, 3.65], [9.99, 4.55, 12.18], [13.23, 6.72, 3.46], [5.69, 5.41, 8.17]], "Se": [[3.55, 9.74, 6.07], [7.73, 6.17, 3.02], [4.1, 4.8, 13.9], [10.23, 13.61, 2.61], [13.78, 14.1, 13.96], [12.54, 4.7, 14.21], [6.18, 0.97, 8.48], [13.71, 10.6, 12.1], [13.56, 3.44, 12.48], [10.82, 13.18, 11.55], [0.86, 6.53, 1.96], [8.23, 9.93, 2.7], [4.52, 11.48, 2.78], [4.86, 7.8, 1.54], [11.99, 1.75, 1.98], [9.23, 3.21, 1.6], [2.41, 4.8, 10.5], [11.83, 7.83, 1.59], [9.42, 9.54, 7.48], [0.86, 8.8, 9.09], [0.42, 10.12, 0.68], [3.05, 3.72, 3.78], [1.65, 4.42, 7.12], [10.78, 7.31, 9.47], [10.51, 10.47, 14.14], [2.25, 1.73, 0.74], [7.48, 4.32, 6.6], [7.74, 1.01, 4.98], [12.47, 12.82, 2.79], [8.16, 10.5, 10.89], [0.8, 12.65, 8.94], [9.7, 6.27, 4.29], [10.95, 2.23, 10.14], [4.77, 6.24, 5.87], [11.72, 9.31, 12.49], [12.16, 1.55, 12.18], [2.02, 3.87, 14.28], [6.59, 7.76, 8.7], [8.1, 4.79, 10.44], [5.35, 0.64, 1.1], [4.61, 0.24, 5.02], [11.21, 12.22, 8.51], [2.87, 7.51, 6.43], [14.02, 8.88, 4.76], [10.75, 2.62, 5.62], [9.39, 6.81, 13.29], [14.27, 2.68, 4.47], [5.7, 7.58, 12.23], [13.33, 3.72, 1.79], [4.86, 11.96, 8.4], [7.34, 9.95, 6.33], [2.32, 11.2, 11.79], [5.78, 13.37, 11.69], [11.99, 5.78, 10.78], [10.46, 5.67, 7.78], [12.02, 11.87, 6.35], [2.8, 12.85, 0.16], [9.3, 13.75, 8.11], [2.28, 7.84, 12.64], [5.93, 11.01, 13.86], [12.6, 8.28, 6.54], [4.15, 2.03, 11.42], [2.59, 0.56, 6.23], [13.78, 0.5, 6.87], [7.87, 11.42, 4.6], [7.24, 2.36, 13.23], [5.7, 2.64, 2.22], [0.57, 1.71, 10.36], [7.41, 13.93, 1.43], [1.12, 12.09, 4.08]]}}, "density": {"method": "The volume that VASP's r²SCAN+rVV10 gave after the learned potential's quench.", "known_error": "It was about 4% under the measured density in 32 chalcogenide glasses and films.", "g_per_cm3": 4.7}, "thermal_conductivity": {"method": "Calculated by the harmonic theory of Allen and Feldman, in r²SCAN+rVV10 without spin, by our plane-wave PAW DFT code. That relaxed the cell's atoms again at its volume, to 0.003 eV/Å, and found its force constants by perturbation theory, at 300 eV and Γ. They were interpolated to 4×4×4 wavevectors. The long-ranged forces of the Born charges are left out in this cell, where the filled and empty levels at that k-point, which may be a defect's, lie within 0.5 eV, and the levels there are smeared by 0.05 eV. A mode's diffusivity sums its couplings to the others by the heat flux, and we gave that sum's delta function a Gaussian's standard deviation of 0.35 meV, which is four spacings of the lower half of the modes. The modes have Bose–Einstein statistics, and the structure is frozen at every temperature. Anharmonicity, the long free paths of sound waves, any electrons' heat and a film's interfaces are left out.", "known_error": "It usually reads low, and it failed its check on changes. For about 35 chalcogenide glasses and films at room temperature, it gave a median of about 0.75 of the measured value, and 0.6 to 1.15 for eight in ten. Most bulk selenides read about 0.7, as did Ge₂Sb₂Te₅, the best-measured film, while one laboratory's films and two Te-rich glasses mostly read high. It followed the changes among bulk Ge–Ga–Se glasses, but among like tellurides it did worse than assuming none. Other temperatures are unchecked, and many such glasses soften or crystallise below 600 K.", "at_300_k_w_per_m_k": 0.136, "along_x_y_and_z_at_300_k_w_per_m_k": [0.142, 0.121, 0.146], "by_temperature_w_per_m_k": {"100 K": 0.126, "150 K": 0.132, "200 K": 0.134, "250 K": 0.136, "300 K": 0.136, "400 K": 0.137, "500 K": 0.138, "600 K": 0.138}}, "run_times": ["r²SCAN+rVV10 relaxation, perturbation theory and Allen–Feldman sums in our DFT code (100 atoms): 1,221 s on 16 vCPUs (AMD EPYC)."]}